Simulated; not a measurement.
{"property": "XPS core-level shifts at a defect", "host": "monoclinic HfO₂", "formula": "HfO2", "space_group": "P2_1/c", "defect": "Zr on a site of Hf next to an interstitial N", "symbol": "Zr_Hf–N_i(+1)", "charge": 1, "series": ["Core-level shifts of Zr in monoclinic HfO₂", "Core-level shifts of N in monoclinic HfO₂", "Core-level shifts of the host's atoms around a guest on a site of Hf next to an interstitial N in monoclinic HfO₂"], "method": "Every value is calculated by DFT, and not measured, in the plane-wave PAW program VASP 6.6.1. The cell has 144 sites, on a lattice from r²SCAN in our DFT code, with one mean-value k-point, a cutoff of 410 eV and the PAW files Hf_sv_GW, N, O and Zr_sv. The start is the lowest state of this charge in an earlier search of many sites, shapes and spins, in r²SCAN and HSE06. Its relaxation is in the meta-GGA r²SCAN, as a closed shell. That state's bonds, charges and core levels are used to choose at most three atoms, within 5.5 Å of the defect. On that structure, r²SCAN, the screened hybrid HSE06 and the GGA PBEsol give each one's binding energy as the difference of two total energies (ΔSCF), without and with a whole core hole. Its electron leaves the cell, the valence electrons relax, and the atoms and the other core electrons are held. The hole has no spin, and there is no spin–orbit coupling. Such an energy holds a constant of the PAW file, so only its shift is given, from a reference in the same supercell. Our own code aligns each cell with the perfect one by its far atoms' core levels, and takes out the potential of a charged defect's images, as Kumagai and Oba's point charges (Phys. Rev. B 89, 195205) in the crystal's calculated static permittivity. Bader charges are from critic2, with the smooth valence density summed in the whole density's basins, so they can differ from all-electron ones. The warm-ups start from neutral atoms' density, which in a charged cell draws a harmless warning from VASP's mixer (BRMIX).", "definitions": "A positive shift is to a higher binding energy. It's that between two peaks of one sample, with one Fermi level, in the limit of few defects. A defect that moves the Fermi level also moves all the peaks together, which isn't counted. A charged defect's own potential is counted, with no screening by free carriers or by a nearby defect of the other sign. The initial-state part is from the Kohn–Sham core level in the ground state, and the screening part is the rest, which is negative where the electrons screen the hole better than at the reference. The final state is the one that an SCF with a closed shell reached, and there are no satellites, widths or intensities. Few atoms lie beside a dilute defect, so a shift doesn't show that its peak could be seen. A small v is a vacancy.", "lab_check": "This method missed its lab check, whose mark was a mean miss of 25%. On 36 shifts of a host's atom with one or two known bonds changed, r²SCAN's mean miss was 0.63 eV, or 56% of the measured shifts' mean size (59% in HSE06 and 52% in PBEsol). Of the 34 that were measured at 0.3 eV or more, it gave 33 the right sign and 1 almost no shift, but it gave the smaller shift of Si–H in silicon the wrong sign. All are lines of O, C, Si, Ge or As, so no metal's line was checked, and none was measured at a lone defect in a bulk crystal. They are of the same bond at a surface, at an interface or in a film, where its strain, screening and charge differ. Our shift was too large in 13 of the 14 where our defect was charged (mostly O–H), and too small in 15 of the 22 where it was neutral. On 6 shifts between two forms of a guest, mostly in heavily doped or implanted samples, r²SCAN's mean miss was 2.55 eV (89%), with every sign right. Most of that miss is from two shifts in SiO₂ between forms of opposite charge, which it made about 2.5 times too large.", "known_error": "In our tests in r²SCAN, a cell about twice as large moved 35 shifts at 16 charged defects by a mean 0.02 eV (1.5% of their mean size) and at most 0.08, and 12 shifts at 6 neutral ones by a mean 0.04 eV (6%) and at most 0.15, at a deep defect in silicon. A cutoff of 600 eV with harder PAW files for the light elements moved 20 shifts by a mean 0.01 eV (0.7%). Like atoms' core levels in the perfect cells differ by up to 0.04 eV, and mostly by under 0.01, so a shift of under 0.1 eV means little. Searching 61 defects again, with three times the random moves, found a lower state at 7 of their 183 stable charges (4%).", "lines": [{"line": "Zr 3d", "atom": "Zr1", "which": "the defect's own Zr", "neighbours_in_r²SCAN": "7 O at 2.12 to 2.23 Å and 1 N at 2.16 Å", "Bader_charge_in_r²SCAN_e": 2.58, "against": "the line of Zr_Hf(0) in the same crystal", "shift_eV": {"r²SCAN": 0.0, "HSE06": 0.01, "PBEsol": -0.03}, "agreement_between_methods": "The three methods agree that it's within 0.1 eV of zero. They span 0.04 eV.", "parts_in_r²SCAN_eV": {"initial_state": 0.13, "screening": -0.13}, "alignment_and_images_included_in_r²SCAN_eV": 0.24, "reference_sites_in_r²SCAN": [{"neighbours": "7 O at 2.05 to 2.26 Å", "Bader_charge_e": 2.66}]}, {"line": "N 1s", "atom": "N2", "which": "the defect's own N", "neighbours_in_r²SCAN": "2 O at 1.46 to 1.51 Å, 1 Zr at 2.16 Å and 1 Hf at 2.45 Å", "Bader_charge_in_r²SCAN_e": -0.15, "against": "the line of N_O(-1) in the same crystal", "shift_eV": {"r²SCAN": 5.59, "HSE06": 5.74, "PBEsol": 5.34}, "agreement_between_methods": "The three methods agree on the sign. They span 0.40 eV, or 7% of their mean size.", "parts_in_r²SCAN_eV": {"initial_state": 5.06, "screening": 0.53}, "alignment_and_images_included_in_r²SCAN_eV": 0.43, "reference_sites_in_r²SCAN": [{"neighbours": "4 Hf at 2.10 to 2.17 Å and 4 O at 2.57 to 2.70 Å", "Bader_charge_e": -1.7}]}, {"line": "O 1s", "atom": "O3", "which": "the O whose bonds the defect changes most, or one of several such, which is on or near a site of its own, 1.5 Å from the nearest part of the defect", "neighbours_in_r²SCAN": "1 N at 1.46 Å, 2 Hf at 2.13 to 2.36 Å and 1 Zr at 2.23 Å", "Bader_charge_in_r²SCAN_e": -0.93, "against": "the line of O on the same kind of site in the perfect crystal", "shift_eV": {"r²SCAN": 2.4, "HSE06": 2.47, "PBEsol": 2.36}, "shift_from_the_mean_line_of_all_its_sites_eV": {"r²SCAN": 2.16, "HSE06": 2.21, "PBEsol": 2.12}, "agreement_between_methods": "The three methods agree on the sign. They span 0.11 eV, or 5% of their mean size.", "parts_in_r²SCAN_eV": {"initial_state": 2.43, "screening": -0.03}, "alignment_and_images_included_in_r²SCAN_eV": 0.25, "reference_sites_in_r²SCAN": [{"share": 0.5, "neighbours": "4 Hf at 2.14 to 2.25 Å", "Bader_charge_e": -1.35, "shift_from_the_mean_eV": 0.24}, {"is_this_atom's": true, "share": 0.5, "neighbours": "3 Hf at 2.04 to 2.14 Å", "Bader_charge_e": -1.29, "shift_from_the_mean_eV": -0.24}]}], "structure_in_r²SCAN": {"shape": "One Zr lies on a 7-fold site of Hf, with 7 O at 2.12 to 2.23 Å and 1 N at 2.16 Å. One N lies between the sites, with 2 O at 1.46 to 1.51 Å, 1 Zr at 2.16 Å and 1 Hf at 2.45 Å. Those two atoms are 2.16 Å apart.", "largest_force_eV_per_Å": 0.03, "triplet_above_the_closed_shell_at_this_structure_and_k_point_eV": 3.86, "nearest_and_most_shifted_atoms": {"columns": "atom, x, y and z (Å from the defect's middle), Bader charge (e), and initial-state shift (eV; Hf 4f, N 1s, O 1s and Zr 3d) from its own site in the perfect crystal, or for one of the defect's own atoms from its reference", "rows": ["Zr1 -0.906 0.021 0.587 +2.58 +0.13", "N2 0.906 -0.021 -0.587 -0.15 +5.06", "O3 0.665 -1.389 -0.135 -0.93 +2.43", "O4 1.113 0.813 0.657 -0.95 +2.40", "O5 -1.465 1.487 -0.843 -1.34 +0.23", "O6 -1.837 1.513 1.778 -1.35 +0.38", "O7 -2.361 -1.194 1.563 -1.35 +0.29", "O8 -0.007 -0.690 2.439 -1.30 +0.26", "O9 -1.811 -1.104 -1.057 -1.35 +0.43", "O10 0.904 -0.852 -2.856 -1.26 +0.22", "Hf11 2.508 0.345 -2.406 +2.66 +0.19", "O12 1.487 2.038 -1.834 -1.28 +0.09", "O13 3.300 -1.148 -1.061 -1.34 +0.10", "Hf14 -0.319 -2.268 -2.092 +2.65 +0.40", "Hf15 2.228 2.630 0.092 +2.65 +0.40", "O16 2.839 -1.196 1.563 -1.35 +0.28", "Hf17 1.759 0.315 2.780 +2.65 +0.39", "O18 3.252 4.088 -1.058 -1.34 +0.36"]}, "references": {"N_O(-1)": "One N lies on a 4-fold site of O, with 4 Hf at 2.10 to 2.17 Å and 4 O at 2.57 to 2.70 Å. The site of O that holds N is of kind 1 of 2, which has 4 Hf at 2.14 to 2.25 Å in the perfect crystal.", "Zr_Hf(0)": "One Zr lies on a 7-fold site of Hf, with 7 O at 2.05 to 2.26 Å."}, "primitive_cell_Å": ["5.1136 0.0000 -0.0068", "0.0000 5.1816 0.0000", "-0.8647 0.0000 5.2237"], "supercell_matrix": [[-1, 2, -1], [1, 2, 1], [2, -1, -1]], "nearest_image_Å": 12.4}, "run_times": ["r²SCAN relaxation in VASP, with core levels and a triplet's single point, 3 runs (144 to 145 atoms): 472 to 786 s each on 16 vCPUs (AMD EPYC, Intel Xeon).", "r²SCAN relaxation of the perfect cell in VASP, with core levels and Bader charges (144 atoms): 341 s on 16 vCPUs (AMD EPYC).", "r²SCAN single point in VASP, and its Bader charges in critic2, 4 runs (144 to 145 atoms): 203 to 386 s each on 16 vCPUs (AMD EPYC, Intel Xeon).", "r²SCAN single points without a core hole and with each, in VASP, from a semilocal warm-up, 4 runs (144 to 145 atoms): 404 to 891 s each on 16 vCPUs (AMD EPYC, Intel Xeon).", "HSE06 single point without a core hole, in VASP, from a semilocal warm-up, 4 runs (144 to 145 atoms): 1,096 to 2,156 s each on 16 vCPUs (AMD EPYC, Intel Xeon).", "HSE06 single point with a core hole, in VASP, from a semilocal warm-up, 7 runs (144 to 145 atoms): 1,254 to 2,114 s each on 16 vCPUs (AMD EPYC, Intel Xeon).", "PBEsol single points without a core hole and with each, in VASP, from a semilocal warm-up, 4 runs (144 to 145 atoms): 373 to 549 s each on 16 vCPUs (AMD EPYC).", "PBEsol single point without a core hole, in VASP, from a semilocal warm-up (144 atoms): 222 s on 16 vCPUs (AMD EPYC)."]}